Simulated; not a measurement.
{"formula": "Bi12TiO20", "space_group": "I23", "property": "a U for most anions' p and metals' d shells, and the gap", "method": {"name": "ACBN0, starting from the crystal as relaxed in r²SCAN", "program": "Octopus 16.4; Quantum ESPRESSO 7.5", "run_in": "PBEsol+U by ACBN0", "as_run": ["Octopus calculated a U, less its J, for each shell below, from its own orbitals and occupations by ACBN0, self-consistently in PBEsol, without spin or spin–orbit coupling and with no atom moved."], "by_quantity": ["band gap: PBEsol with ACBN0's U's"], "in_general": "ACBN0 gives most anions' p shells and most metals' filled or filling d shells a U, from their Hartree–Fock energy, self-consistently in PBEsol without spin–orbit coupling. Its orbitals aren't orthogonalised, which can change gaps by 1 eV. A magnet starts from its ground state's order, and its orbitals' states aren't searched. On 67 crystals, four magnetic, our tests missed measured gaps by 0.5 eV on average, and by up to 2.4. Octopus calculates the U's and the bands, and Quantum ESPRESSO checks the gap with the same U's. Our own scripts read the gaps from them."}, "notes": ["Octopus calculated a U, less its J, for each shell below, from its own orbitals and occupations by ACBN0, self-consistently in PBEsol, without spin or spin–orbit coupling and with no atom moved.", "The band edges were sought on the k-mesh, and at the ground state's own edges and nearest valleys."], "values": {"band_gap_by_ACBN0_in_eV": 3.46, "mean_U_of_the_most_electronegative_anion's_p_shell_by_ACBN0_in_eV": 7.1}, "structure": {"cell": {"a": 10.217}, "sites": [["Bi", "24f", 0.0159, 0.1769, 0.3189], ["Ti", "2a", 0, 0, 0], ["O", "8c", 0.1932, 0.1932, 0.1932], ["O", "8c", 0.3967, 0.3967, 0.3967], ["O", "24f", 0.0125, 0.3667, 0.7478]], "relaxed_in": "r²SCAN", "starting_structure": "a calculated one from the Materials Project"}, "notes_on_the_results": {"notes": ["Hubbard U: Bi 5d 15.48, Ti 3d 0.04, O1 2p 7.03, O2 2p 7.55 and O3 2p 6.99 eV. No other shell gets one. A state counts towards a U by its share on that shell, so the U is smaller, often by half, where the shell's band mixes with another.", "Band gap: those U's give 3.46 eV (Quantum ESPRESSO, which checks it, gives 3.45 eV). It is indirect, and the least direct one is 3.90 eV. In plain PBEsol, on the same structure, the gap is 2.34 eV."]}, "run_times": {"this_calculation": ["Octopus, PBEsol ACBN0 self-consistent DFT+U ground state with a second run without U (33 atoms, 2×2×2 k-mesh, 52×52×52 real-space grid): 2.7 h on 32 vCPUs (Intel Xeon)."]}}